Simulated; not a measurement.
{"formula": "Ba7Ti2Nb4O21", "space_group": "R-3m", "property": "orbital make-up of the electronic states", "method": {"name": "r²SCAN, with Löwdin's projections of the states", "program": "our DFT code", "known_error": "In our tests on 61 crystals, our DFT code and VASP agreed within 0.05 eV on a centre and 1 point on a share nine times in ten, but another choice of orbitals often changes a share by 10 to 60% of itself, and typically moves a centre by 0.1 eV, or by 0.3 for an early metal's d and 0.7 for a metal's p."}, "notes": ["Our DFT code projects the states on free atoms' orbitals, made orthogonal by Löwdin's method, and our own script averages over energy, so counts and shares are approximate.", "A shell's centre is the mean energy of the middle 80% of its filled states, over all its element's atoms, and its marks are the means around their 10% and 90% points. Its count includes its share of the bonds, so a formally empty shell has one too.", "What a shell has below the lowest energy that is counted, as in the 2s bands of N, O and F, is left out, so its count can be short.", "Energies are from the valence-band top, and states are counted down to −12 eV, or −17 for Ba 5p. A shell may have gaps between its marks, so its centre is a mean and needn't be a level. Weight in a distant band can pull a mark far out, and the centre too.", "The shares of the highest filled and the lowest empty state are means over any states that are degenerate with them. Those within 0.3 eV can differ, since a flatter band nearby can outweigh that state.", "The rest of the states lies in shells that aren't named, such as most elements' outer s, or in no orbital, as between the atoms. Most metals' empty p shells aren't projected on, so their neighbours' counts and shares take in part of that weight.", "The empty d shell of Ba is projected on for the shares, and not for the counts.", "The d shell of Ba is wide enough to take in part of the neighbours' states, so its weight in the filled states can be too high.", "These states are calculated without spin–orbit coupling, which would split Ba 5p.", "The remaining notes are on the crystal's structure and ground state.", "In a wide-gap oxide of Ti, V, Nb, Ta, Mo or W, the gap in r²SCAN is typically 0 to 15% below the measured edge of absorption, by our tests."], "structure": {"cell": {"a": 5.775, "c": 49.599}, "sites": [["Ba", "3a", 0, 0, 0], ["Ba", "6c", 0, 0, 0.1497], ["Ba", "6c", 0, 0, 0.236], ["Ba", "6c", 0, 0, 0.3817], ["Ti", "6c", 0, 0, 0.0749], ["Nb", "6c", 0, 0, 0.3079], ["Nb", "6c", 0, 0, 0.4559], ["O", "9e", 0.5, 0, 0], ["O", "18h", 0.1626, 0.8374, 0.0927], ["O", "18h", 0.1636, 0.8364, 0.4729], ["O", "18h", 0.1642, 0.8358, 0.7128]], "relaxed_in": "r²SCAN", "starting_structure": "a calculated one from the Materials Project"}, "values": {"filled_shells": {"Ba 5p": {"electrons_per_atom": 5.9, "centre_eV": -10.15, "lower_mark_eV": -10.6, "upper_mark_eV": -8.7}, "Ti 3d": {"electrons_per_atom": 2.0, "centre_eV": -2.67, "lower_mark_eV": -3.9, "upper_mark_eV": -1.3}, "Nb 4d": {"electrons_per_atom": 2.6, "centre_eV": -3.15, "lower_mark_eV": -4.7, "upper_mark_eV": -1.9}, "O 2p": {"electrons_per_atom": 5.0, "centre_eV": -1.83, "lower_mark_eV": -3.7, "upper_mark_eV": -0.5}}, "shares_within_0.3_eV_of_the_valence_band_top_percent": {"O 2p": 96, "Ba 5d": 2, "the rest": 1}, "shares_within_0.3_eV_of_the_conduction_band_bottom_percent": {"Nb 4d": 56, "Ti 3d": 21, "O 2p": 17, "Ba 5d": 4, "the rest": 3}, "shares_of_the_highest_filled_state_percent": {"O 2p": 99, "the rest": 1}, "shares_of_the_lowest_empty_state_percent": {"Nb 4d": 60, "Ti 3d": 16, "O 2p": 15, "Ba 5d": 5, "the rest": 4}}, "ground_state": {"method": "r²SCAN", "program": "our DFT code", "energy_above_hull_meV_per_atom": 1, "magnetic_order": "none"}, "notes_on_the_results": {"notes": ["The highest energy at which Ba 5p holds most of the states is −9.71 eV, and the next band begins 5.05 eV above that."]}, "run_times": {"this_property": ["Our DFT code, r²SCAN single point with density of states, 2 runs (34 atoms, 5×5×5 k-mesh, 11×11×11 k-mesh for the density of states): 78 s to 1.7 min each on 16 vCPUs (AMD EPYC).", "Of these, the runs added for the analysis of the shells (methods run: r²SCAN) used 27 vCPU-minutes.", "Of these, the runs added for the analysis of the band edges (methods run: r²SCAN) used 21 vCPU-minutes.", "A calculation may also rest on runs that weren't added for it."]}}